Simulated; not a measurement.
{"material": "amorphous Ge₄₄Se₃₅Te₂₁", "family": "infrared chalcogenide glasses", "design": {"base": "Ge", "second": "Te", "second_percent": 21, "third": "Se", "third_percent": 35, "fourth": null, "fourth_percent": 0}, "nominal_atomic_percent": {"Ge": 44.0, "Se": 35.0, "Te": 21.0}, "method": "One cell of this glass, which learned potentials quenched from the melt and DFT then relaxed. One cell's values scatter about the glass's. The melts were cooled under a load, which was chosen to bring six trial glasses near their measured densities. So fast a quench leaves more disorder than a real glass has, and the composition may really crystallise or unmix. VASP then calculated the cells in r²SCAN+rVV10 at one k-point, without spin. A cell counts as relaxed if no force is over 0.15 eV/Å. A learned potential proposes how the ions follow a strain or a field, and directions in which it slides are pinned. That can leave one cell's modulus a fifth too high. The moduli are Voigt's averages, an upper bound. Neighbours are counted within 0.4 Å of the sum of their covalent radii but not across four-membered rings, and their means are over the atoms. The mean bond length averages each kind of bond's median. The formation energy is from the elements' crystals and molecules, whose runs had their own cutoff and k-meshes, with no correction. The electrons' responses are plain r²SCAN's. The spectrum is of independent electrons on a finer mesh, with the empty bands raised by HSE06's shift. Tauc's line is fitted where α is 100,000 to 400,000 per cm. The index is at 1550 nm, from that spectrum alone. The index leaves out the defects' absorption, below the Tauc gap or under 0.25 eV in r²SCAN. A nearly gapless cell's index can be a fifth from the others'.", "check_against_measurements": {"summary": "Against measurements on chalcogenide films and glasses, this method's mean error, and its root-mean-square error in a change, were: density 3% low and 4% (32 cases, and 1 with no value); Young's modulus 14% low and 20% (32 cases); index 7% high and 11% (18 cases); dielectric constant κ 4% high and 24% (8 cases, and 2 with no value); Tauc gap 22% low and 29% (27 cases). Over amorphous materials of all sorts, they were 1% high and 2% for 50 bond lengths, and 1% high and 13% for 53 coordination numbers. Between like materials the Tauc gap did no better than predicting no change. There were too few cases to judge dielectric constant κ. No formation energy or thermal conductivity was compared.", "properties": {"density": {"bar": "met", "least_change_taken_as_resolved": "10%"}, "Young's modulus": {"bar": "missed, with an error in a change of 20%, against a bar of 13% and 44% for predicting no change", "least_change_taken_as_resolved": "22%"}, "refractive index": {"bar": "missed, with an error in a change of 11%, against a bar of 3.5% and 22% for predicting no change", "least_change_taken_as_resolved": "13%"}, "mean bond length": {"bar": "missed, with an error in a change of 2.7% among films, against a bar of 2% and 22% for predicting no change", "least_change_taken_as_resolved": "4%"}, "mean coordination number": {"bar": "missed, with an error in a change of 13% (15% among films), against a bar of 10% and 69% for predicting no change", "least_change_taken_as_resolved": "17%"}}, "failed": {"Tauc gap, between like materials": "an error in a change of 29%, against a bar of 9% and 24% for predicting no change"}}, "atoms_in_the_cell": {"Ge": 44, "Se": 35, "Te": 21}, "density_g_per_cm3": 4.909, "youngs_modulus_gpa": 22.688, "mean_coordination": 2.84, "mean_bond_length_angstrom": 2.532, "formation_energy_ev_per_atom": -0.083, "bulk_modulus_gpa": 18.564, "shear_modulus_gpa": 8.751, "failures": [], "structure_from_the_learned_potential": {"cubic_cell_side_angstrom": 14.213, "positions_angstrom": {"Ge": [[10.952, 8.64, 11.745], [12.981, 5.923, 13.17], [11.133, 12.622, 12.806], [11.712, 9.272, 7.894], [1.403, 11.155, 5.914], [11.342, 5.738, 7.39], [11.681, 2.638, 12.77], [8.124, 12.396, 6.662], [5.693, 7.364, 7.298], [4.847, 6.283, 11.331], [11.937, 12.723, 5.849], [12.913, 0.023, 10.024], [1.327, 12.346, 14.169], [12.577, 8.172, 4.165], [8.521, 3.624, 6.164], [8.264, 0.453, 12.37], [7.661, 0.405, 3.908], [4.624, 4.06, 7.714], [6.239, 2.325, 13.658], [12.523, 1.837, 6.69], [5.153, 6.398, 5.055], [14.132, 8.541, 8.463], [4.406, 2.831, 10.874], [10.071, 2.887, 9.29], [8.402, 11.052, 10.883], [3.746, 9.456, 13.103], [4.616, 12.743, 4.584], [13.998, 2.354, 0.666], [2.127, 14.076, 7.48], [7.996, 12.306, 0.927], [0.934, 5.247, 6.75], [0.68, 3.622, 3.923], [1.459, 14.057, 3.271], [9.558, 11.132, 3.289], [6.469, 5.227, 1.792], [5.1, 7.236, 1.339], [1.347, 12.221, 11.676], [12.899, 9.391, 0.704], [13.187, 9.167, 12.448], [2.649, 5.177, 8.584], [7.704, 9.021, 7.422], [13.749, 5.97, 1.354], [6.149, 9.631, 13.12], [8.779, 7.34, 14.118]], "Se": [[9.728, 10.164, 13.081], [3.1, 0.6, 4.759], [3.575, 7.058, 13.617], [6.281, 14.146, 5.848], [6.374, 13.866, 2.052], [8.19, 2.678, 3.88], [9.512, 2.791, 11.694], [8.743, 1.668, 7.818], [1.285, 4.387, 1.154], [10.007, 8.701, 9.552], [0.322, 7.329, 11.938], [2.479, 4.285, 10.821], [9.605, 14.096, 0.179], [11.224, 3.877, 5.911], [8.318, 4.924, 0.415], [4.304, 1.17, 12.507], [12.444, 2.437, 9.158], [13.45, 3.981, 11.915], [10.742, 7.724, 6.143], [12.77, 0.519, 12.485], [9.858, 5.279, 9.172], [0.492, 8.185, 1.723], [6.556, 5.336, 8.273], [11.528, 3.246, 0.782], [0.603, 2.764, 6.624], [4.818, 1.92, 8.716], [13.458, 6.049, 8.491], [1.153, 11.688, 3.606], [10.656, 6.365, 12.474], [9.752, 13.504, 4.127], [11.894, 10.81, 4.195], [6.675, 9.083, 1.172], [6.211, 4.11, 11.778], [10.785, 11.46, 7.64], [0.03, 12.502, 7.287]], "Te": [[9.71, 13.399, 10.431], [4.796, 3.327, 1.553], [3.605, 7.736, 3.41], [4.288, 3.921, 5.171], [12.538, 5.174, 3.494], [2.994, 10.423, 10.823], [7.446, 10.331, 5.017], [3.655, 11.697, 7.115], [7.518, 6.246, 3.952], [3.029, 10.694, 1.013], [6.481, 12.192, 12.67], [10.774, 8.371, 1.828], [13.484, 1.305, 3.289], [13.105, 12.004, 0.954], [2.387, 0.335, 0.866], [3.472, 7.676, 8.694], [6.591, 11.119, 8.635], [13.272, 11.234, 10.899], [1.529, 0.23, 10.339], [0.768, 8.595, 5.871], [7.147, 7.871, 11.524]]}}, "structure_relaxed_by_dft": {"cubic_cell_side_angstrom": 14.297, "positions_angstrom": {"Ge": [[10.984, 8.729, 11.776], [12.95, 5.994, 13.205], [11.165, 12.742, 12.891], [11.735, 9.22, 7.99], [1.39, 11.397, 5.883], [11.728, 5.698, 7.428], [11.714, 2.666, 12.802], [8.124, 12.508, 6.707], [5.681, 7.513, 7.393], [4.819, 6.367, 11.511], [11.771, 12.713, 5.722], [13.109, 14.296, 10.089], [1.239, 12.446, 14.189], [12.614, 8.323, 4.263], [8.913, 3.556, 6.226], [8.323, 0.475, 12.312], [7.665, 0.342, 3.888], [4.91, 4.115, 7.983], [6.394, 2.397, 13.901], [12.948, 1.616, 6.775], [5.103, 6.516, 5.174], [14.198, 8.62, 8.568], [4.559, 2.87, 11.111], [10.334, 2.826, 9.319], [8.355, 11.096, 10.997], [3.715, 9.556, 13.253], [4.625, 12.65, 4.552], [13.973, 2.402, 0.736], [2.311, 14.225, 7.46], [8.02, 12.544, 0.902], [1.499, 4.72, 6.489], [0.383, 3.898, 3.785], [1.389, 14.142, 3.268], [9.431, 10.907, 3.144], [6.482, 5.336, 1.837], [5.069, 7.311, 1.433], [1.344, 12.303, 11.699], [12.878, 9.518, 0.616], [13.244, 9.244, 12.454], [2.783, 5.06, 8.715], [7.736, 9.14, 7.494], [13.545, 6.174, 1.324], [6.119, 9.737, 13.286], [8.816, 7.475, 14.159]], "Se": [[9.835, 10.238, 13.198], [3.095, 0.451, 4.77], [3.556, 7.143, 13.772], [6.251, 14.158, 5.8], [6.355, 14.108, 1.964], [8.246, 2.613, 4.032], [9.583, 2.809, 11.662], [9.073, 1.576, 7.779], [1.096, 4.532, 1.385], [9.977, 8.698, 9.624], [0.29, 7.355, 12.022], [2.51, 4.138, 10.941], [9.632, 0.002, 0.08], [11.713, 3.777, 6.006], [8.376, 5.055, 0.503], [4.514, 1.151, 12.693], [12.711, 2.374, 9.242], [13.409, 4.072, 11.905], [10.858, 7.631, 6.243], [12.807, 0.55, 12.56], [10.176, 5.195, 9.163], [0.396, 8.288, 1.645], [6.804, 5.521, 8.189], [11.519, 3.301, 0.739], [0.991, 2.342, 7.083], [5.212, 1.982, 8.976], [13.797, 6.15, 8.438], [0.906, 11.819, 3.567], [10.655, 6.441, 12.498], [9.714, 13.389, 3.851], [11.816, 10.792, 4.08], [6.652, 9.157, 1.246], [6.262, 4.292, 12.018], [10.758, 11.371, 7.558], [0.088, 12.968, 7.162]], "Te": [[9.769, 13.367, 10.454], [4.835, 3.411, 1.591], [3.496, 7.739, 3.501], [4.187, 3.991, 5.443], [12.324, 5.238, 3.403], [2.964, 10.417, 10.929], [7.426, 10.415, 5.073], [3.753, 11.505, 6.989], [7.449, 6.266, 4.066], [2.896, 10.792, 1.041], [6.47, 12.3, 12.847], [10.89, 8.221, 1.726], [13.502, 1.341, 3.34], [13.113, 12.157, 0.958], [2.305, 0.344, 0.841], [3.387, 7.62, 8.728], [6.605, 11.287, 8.666], [13.313, 11.342, 10.907], [1.568, 0.303, 10.499], [0.602, 8.867, 5.934], [7.022, 8.084, 11.513]]}}, "run_times": ["melt and quench on a learned NEP in LAMMPS, and an anneal on PET-MAD-S 1.6, 6 runs (100 atoms): 1,076 to 1,292 s each on 4 vCPUs (AMD EPYC).", "r²SCAN+rVV10 relaxation in VASP, 6 runs (100 atoms): 594 to 1,185 s each on 16 vCPUs (AMD EPYC, Intel Xeon).", "r²SCAN response to a field in VASP, with no result, 2 runs: 89 to 97 s each on 16 vCPUs (AMD EPYC).", "r²SCAN+rVV10 elastic constants in VASP, 6 runs (100 atoms): 778 to 1,720 s each on 16 vCPUs (AMD EPYC, Intel Xeon).", "HSE06 levels in VASP, 4 runs (100 atoms): 203 to 407 s each on 16 vCPUs (AMD EPYC, Intel Xeon).", "r²SCAN optical spectrum in VASP, 4 runs (100 atoms): 381 to 871 s each on 16 vCPUs (AMD EPYC, Intel Xeon).", "r²SCAN response to a field in VASP, 2 runs (100 atoms): 2,502 to 3,904 s each on 16 vCPUs (AMD EPYC, Intel Xeon).", "r²SCAN+rVV10 force constants in VASP, 2 runs (100 atoms): 548 to 693 s each on 16 vCPUs (AMD EPYC)."]}